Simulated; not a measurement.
{"formula": "Ca4Pd3Zn", "space_group": "I4/mcm", "property": "electric field gradients and quadrupole couplings", "method": {"name": "r²SCAN", "program": "our DFT code", "known_error": "In our tests on 74 crystals, 83 quadrupole couplings of various elements lay typically 10% from the measured ones, and within 25% four times in five, though small ones can be far off."}, "notes": ["The gradients are for atoms at rest. Vzz is the tensor's principal value of largest size. A coupling is the size of eQVzz/h, for the isotope's tabulated quadrupole moment Q (Stone, IAEA, INDC(NDS)-0833, 2021). A site's number counts its element's sites in the structure's order."], "caution": "Some of these results are doubtful; see the notes after them.", "values": {"sites": {"Ca": {"Vzz_1e21_V_per_m2": -1.39, "asymmetry": 0.05, "isotope": "43Ca", "quadrupole_coupling_size_MHz": 1.37, "highest_NQR_line_MHz": 0.293}, "Pd1": {"Vzz_1e21_V_per_m2": -17.9, "asymmetry": 0.0, "isotope": "105Pd", "quadrupole_coupling_size_MHz": 286, "highest_NQR_line_MHz": 85.8}, "Pd2": {"Vzz_1e21_V_per_m2": 7.58, "asymmetry": 0.11, "isotope": "105Pd", "quadrupole_coupling_size_MHz": 121, "highest_NQR_line_MHz": 36.2}, "Zn": {"Vzz_1e21_V_per_m2": 1.42, "asymmetry": 0.0, "Vzz_axis": "along c (towards a neighbouring Zn)", "isotope": "67Zn", "quadrupole_coupling_size_MHz": 4.19, "highest_NQR_line_MHz": 1.26}}}, "structure": {"cell": {"a": 11.243, "c": 5.654}, "sites": [["Ca", "16k", 0.0839, 0.2206, 0], ["Pd", "4a", 0, 0, 0.25], ["Pd", "8h", 0.1416, 0.6416, 0], ["Zn", "4b", 0, 0.5, 0.25]], "relaxed_in": "r²SCAN", "starting_structure": "a calculated one from the Alexandria database"}, "ground_state": {"method": "r²SCAN", "program": "our DFT code", "energy_above_hull_meV_per_atom": 75, "magnetic_order": "none"}, "notes_on_the_results": {"notes": ["The gradient at Pd1 and Pd2 is what is left of large parts that cancel. In our repeats of gradients over 0.3 × 10²¹ V/m² that passed our other checks, our DFT code's and VASP's sizes differed by over a quarter at 3 of 36 sites of Pd and 12 of 55 of Pt.", "At Ca, Pd1 and Pd2, a coarser mesh of k-points may change the gradient by up to a quarter, or by 0.04 × 10²¹ V/m² where it is small."]}, "run_times": {"this_property": ["Our DFT code, r²SCAN single point with electric field gradients, 2 runs (16 atoms): 16 s (320 k-points) and 29 s (648 k-points) on 16 vCPUs (Intel Xeon)."]}}